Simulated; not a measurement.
{"subject": "A step of wet etching: the Si–N bond of Si(OH)₃–NH₂, attacked in water by H₃PO₄, with 3 further water molecules", "context": "The cluster is a free molecule that stands for one site of silicon nitride, with no lattice to hold it. The etchant is met in hot phosphoric acid. Clusters and etchants are crossed systematically, so this needn't be a workable etch, and one step's rate isn't a film's etch rate.", "cluster_smiles": "O[Si:1](O)(O)[NH2:2]", "etchant_smiles": "[OH:3]P(O)(O)=O", "numbered_atoms": "1 is the centre, 2 leaves it, and 3 or an atom like it attacks. Protons on N, O, S and halogens are free to move, so the names are of the starting forms.", "total_charge": 0, "method": {"search": "A learned potential (OrbMol-v2), with a correction for the solvent that we fitted to DFT, searched at random for the complexes, intermediates and saddles, with protons passing directly or by way of the other molecules. It kept only paths on which the named etchant breaks the named bond, though a water may bind the centre too, and which leave the cluster's other bonds whole. So an attack by another of the molecules, on another bond or on a capping group may be faster. Most of that search ran on a quicker network that we taught to copy the potential, which then refined the lowest. All structures are closed shells, so no path by way of radicals, or of the solid's own electrons and holes, was searched.", "structures_and_vibrations": "B3LYP-D4 in PySCF, in a C-PCM continuum of water with SMD's radii (but at least 2 Å for metals), then converged the lowest candidates, followed each saddle downhill to both its ends by relaxations in short steps, and gave the vibrations, by differences of its forces. Its basis is def2-SVP on H to F, and def2-TZVP on heavier atoms without the main groups' f functions, with diffuse functions on N, chalcogens and halogens. Every structure, vibration and energy here is from DFT or beyond. ", "energies": "Final energies are single points by PySCF, in the def2-TZVPD basis with density fitting, in SMD's continuum of water at 25 °C, with SMD18's radii for Br and I and at least 2 Å for each metal. Elements past Kr have def2's scalar-relativistic core potentials, and there is no other relativity, no spin–orbit coupling and no counterpoise correction. The second continuum is C-PCM, with 1.2 times the van der Waals radii (1.32 Å for H, and at least 2.4 Å for metals) and no surface tensions. The values in a vacuum are on the same structures. There most ions with two or more negative charges don't bind their last electrons, which only the basis holds in. CCSD(T) is a composite estimate of its basis limit in a vacuum, with ωB97M-V's solvation energy added: Hartree–Fock in quadruple zeta, MP2's correlation extrapolated from triple and quadruple zeta (both by PySCF), and Psi4's DLPNO-CCSD(T) less its local MP2 in triple zeta, with its normal cut-offs, but for a tight one on pairs and looser ones on triples. The bases are jun-cc-pV(n+d)Z for H, B to F and Al to Cl, cc-pwCVnZ for the d block, and aug-cc-pwCVnZ less its highest diffuse shell for the heavier p block, with core potentials from Cu on. The d block's outer cores and the heavier p block's d shells are correlated, and other cores are frozen. On 14 small reactions of ours, the local approximation was 0.014 eV (0.6% of their mean size) from canonical CCSD(T) on average, and at most 0.04 eV (3%), and bound every complex a little too weakly.", "charges_and_bond_orders": "Charges, Wiberg's bond orders (both in intrinsic atomic orbitals) and frontier levels are ωB97M-V's in SMD. Atoms are numbered by their lines in that point's own structure, and angles are in degrees.", "free_energies": "A free energy adds to each method's energy the zero-point and thermal terms of a rigid rotor and harmonic oscillator, with Grimme's free-rotor entropy for soft modes, at 1 mol/L. Each state is the lowest arrangement that was found for it, with no symmetry number or entropy of conformers, so values are for one bond. Changes of conformer and of hydrogen bonds, the moves of protons away from an intermediate's centre or within the reactants' and products' complexes, and a metal's uptake of water are all taken to be fast.", "barriers_and_rates": "The barrier is the largest rise in free energy along the path, from the separate reactants, their complex, or any intermediate that is reached before that rise's top. B3LYP-D4, with estimated thermal terms, judges which minima off the path are so reached. But where such a minimum seemed deep enough to raise the barrier, and its way in lay within about 30 kJ/mol of that top, ωB97M-V at 25 °C settles it for all methods. Every method's barrier is along the path that is lowest by ωB97M-V, which needn't be its own lowest. Rates are Eyring's, with no tunnelling or recrossing. The continuum is that of pure water at 25 °C at every temperature, which is a rough stand-in for a hot or concentrated bath, and its own entropy is counted in the energy. Bringing molecules together costs a gas's entropy here, so a barrier from the separate reactants probably grows too fast with temperature, by roughly 15 kJ/mol in 100 K, and these rates give no reliable activation energy."}, "known_errors": "These calculations missed their check against measurements, in every method. On 31 measured rates of molecules in water, ωB97M-V's barriers are 13 kJ/mol (17%) off on average, which is over a hundredfold in rate. It orders 49 of 53 clearly different pairs of molecules' rates rightly, but its differences are about as far off as the measured ones are large. Against 19 etch rates of Si, Ge and their compounds, each taken as one site's barrier, it's 27 kJ/mol (30%) off, and orders only 16 of 21 clear pairs rightly, so it doesn't predict selectivities. Its 22 activation energies are 30 kJ/mol (51%) too low on average. No molecule tested an oxidation, fluoride's attack on Si, or any bond of Si or Ge but Si–O, and nothing tested HfO₂, ZrO₂, a low-k film or any III–V compound but AlN. For Si–N bonds, ωB97M-V's barriers are 38 kJ/mol (40%) too low on average against six etch rates of silicon nitride, and they wrongly make it faster than silica in dilute HF. In our own tests, three new searches in place of the one, with an earlier and less thorough way of following them up, moved 102 barriers by 4 kJ/mol (6%) on average, 13 of them by over 10, and by at most 26. Converging and vibrating the structures again in a triple-zeta basis on every atom moved 21 smaller cases' barriers by 1.2 kJ/mol (1.4%) on average, and by at most 4. The forces leave out the grid's response. Adding it, on a finer grid, moved 34 structures' free energies by 0.3 kJ/mol on average (0.4% of a typical barrier), and by at most 3.", "separate_reactants": {"about": "The zero of every level is the cluster alone at 1 mol/L, and the etchant together with its waters at 1 mol/L, each in the continuum.", "cluster": {"centre": "Si2", "centre's_charge": 1.91, "centre's_neighbours": [{"atoms": "Si2–N1", "group": "NH₂, which leaves", "length_ang": 1.694, "bond_order": 0.83, "charge": -1.07, "hydrogen_bonds_accepted": 0}, {"atoms": "Si2–O3", "group": "OH", "length_ang": 1.649, "bond_order": 0.73, "charge": -0.92, "hydrogen_bonds_accepted": 0, "angle_from_the_leaving_atom": 118}, {"atoms": "Si2–O4", "group": "OH", "length_ang": 1.646, "bond_order": 0.74, "charge": -0.92, "hydrogen_bonds_accepted": 0, "angle_from_the_leaving_atom": 104}, {"atoms": "Si2–O5", "group": "OH", "length_ang": 1.644, "bond_order": 0.73, "charge": -0.92, "hydrogen_bonds_accepted": 0, "angle_from_the_leaving_atom": 111}], "highest_filled_eV": -10.012, "lowest_empty_eV": 0.642}, "etchant_with_its_waters": {"molecules": "H₃PO₄ + 3 H₂O", "highest_filled_eV": -11.023, "imaginary_modes_counted_as_real_per_cm": ["14i"]}}, "mechanism": "associative: the centre takes a new group, and the bond breaks afterwards", "lowest_path_found": [{"point": "the reactants' complex", "molecules": "SiH₆NO₃⁺ + H₂PO₄⁻ + 3 H₂O", "free_energy_at_25_C_kJ_per_mol": {"ωB97M-V": -2.0, "PBE0-D3(BJ)": -14.6, "r²SCAN-D4": -15.0, "LC-ωPBE-D3(BJ)": -4.4, "CCSD(T)": 0.9, "ωB97M-V in C-PCM": -5.5}, "energy_without_thermal_terms_by_ωB97M-V_kJ_per_mol": -77.5, "centre": "Si2", "centre's_charge": 1.95, "centre's_neighbours": [{"atoms": "Si2–N5", "group": "NH₃, which leaves", "length_ang": 1.819, "bond_order": 0.55, "charge": -0.83, "hydrogen_bonds_accepted": 0}, {"atoms": "Si2–O1", "group": "OH", "length_ang": 1.608, "bond_order": 0.81, "charge": -0.93, "hydrogen_bonds_accepted": 0, "angle_from_the_leaving_atom": 107}, {"atoms": "Si2–O3", "group": "OH", "length_ang": 1.61, "bond_order": 0.82, "charge": -0.94, "hydrogen_bonds_accepted": 0, "angle_from_the_leaving_atom": 106}, {"atoms": "Si2–O4", "group": "OH", "length_ang": 1.623, "bond_order": 0.78, "charge": -0.91, "hydrogen_bonds_accepted": 0, "angle_from_the_leaving_atom": 108}]}, {"point": "saddle 1", "what": "Between the two ends of its descents, Si2–O9 forms.", "unstable_mode_per_cm": "56i", "that_mode_mostly_changes": ["Si2–O9"], "free_energy_at_25_C_kJ_per_mol": {"ωB97M-V": 2.6, "PBE0-D3(BJ)": -2.5, "r²SCAN-D4": -9.3, "LC-ωPBE-D3(BJ)": 3.3, "CCSD(T)": 8.4, "ωB97M-V in C-PCM": -0.5}, "energy_without_thermal_terms_by_ωB97M-V_kJ_per_mol": -75.2, "centre": "Si2", "centre's_charge": 1.92, "centre's_neighbours": [{"atoms": "Si2–N5", "group": "NH₃, which leaves", "length_ang": 1.836, "bond_order": 0.54, "charge": -0.79, "hydrogen_bonds_accepted": 0}, {"atoms": "Si2–O1", "group": "OH", "length_ang": 1.629, "bond_order": 0.77, "charge": -0.92, "hydrogen_bonds_accepted": 0, "angle_from_the_leaving_atom": 100}, {"atoms": "Si2–O3", "group": "OH", "length_ang": 1.611, "bond_order": 0.81, "charge": -0.93, "hydrogen_bonds_accepted": 0, "angle_from_the_leaving_atom": 100}, {"atoms": "Si2–O4", "group": "OH", "length_ang": 1.612, "bond_order": 0.82, "charge": -0.94, "hydrogen_bonds_accepted": 0, "angle_from_the_leaving_atom": 101}, {"atoms": "Si2–O9", "group": "O(P)", "length_ang": 2.843, "bond_order": 0.07, "charge": -1.04, "hydrogen_bonds_accepted": 2, "angle_from_the_leaving_atom": 168}]}, {"point": "intermediate 1", "what": "an adduct", "molecules": "SiH₈PNO₇ + 3 H₂O", "free_energy_at_25_C_kJ_per_mol": {"ωB97M-V": -33.7, "PBE0-D3(BJ)": -35.0, "r²SCAN-D4": -39.1, "LC-ωPBE-D3(BJ)": -35.1, "CCSD(T)": -31.9, "ωB97M-V in C-PCM": -36.0}, "energy_without_thermal_terms_by_ωB97M-V_kJ_per_mol": -113.7, "centre": "Si2", "centre's_charge": 1.86, "centre's_neighbours": [{"atoms": "Si2–N5", "group": "NH₃, which leaves", "length_ang": 1.956, "bond_order": 0.42, "charge": -0.77, "hydrogen_bonds_accepted": 0}, {"atoms": "Si2–O1", "group": "OH", "length_ang": 1.67, "bond_order": 0.7, "charge": -0.93, "hydrogen_bonds_accepted": 0, "angle_from_the_leaving_atom": 86}, {"atoms": "Si2–O3", "group": "OH", "length_ang": 1.658, "bond_order": 0.73, "charge": -0.94, "hydrogen_bonds_accepted": 0, "angle_from_the_leaving_atom": 87}, {"atoms": "Si2–O4", "group": "OH", "length_ang": 1.663, "bond_order": 0.72, "charge": -0.94, "hydrogen_bonds_accepted": 0, "angle_from_the_leaving_atom": 87}, {"atoms": "Si2–O9", "group": "O(P)", "length_ang": 1.809, "bond_order": 0.5, "charge": -0.99, "hydrogen_bonds_accepted": 0, "angle_from_the_leaving_atom": 177}]}, {"point": "saddle 2", "what": "Between the two ends of its descents, Si2–N5 breaks.", "unstable_mode_per_cm": "104i", "that_mode_mostly_changes": ["Si2–N5"], "free_energy_at_25_C_kJ_per_mol": {"ωB97M-V": -7.3, "PBE0-D3(BJ)": -7.8, "r²SCAN-D4": -13.6, "LC-ωPBE-D3(BJ)": -3.0, "CCSD(T)": -3.0, "ωB97M-V in C-PCM": -15.1}, "energy_without_thermal_terms_by_ωB97M-V_kJ_per_mol": -77.8, "centre": "Si2", "centre's_charge": 1.92, "centre's_neighbours": [{"atoms": "Si2–N5", "group": "NH₃, which leaves", "length_ang": 2.629, "bond_order": 0.15, "charge": -0.84, "hydrogen_bonds_accepted": 0}, {"atoms": "Si2–O1", "group": "OH", "length_ang": 1.637, "bond_order": 0.76, "charge": -0.91, "hydrogen_bonds_accepted": 0, "angle_from_the_leaving_atom": 81}, {"atoms": "Si2–O3", "group": "OH", "length_ang": 1.65, "bond_order": 0.71, "charge": -0.88, "hydrogen_bonds_accepted": 1, "angle_from_the_leaving_atom": 80}, {"atoms": "Si2–O4", "group": "OH", "length_ang": 1.627, "bond_order": 0.78, "charge": -0.93, "hydrogen_bonds_accepted": 0, "angle_from_the_leaving_atom": 77}, {"atoms": "Si2–O6", "group": "O(P)", "length_ang": 1.685, "bond_order": 0.61, "charge": -0.98, "hydrogen_bonds_accepted": 0, "angle_from_the_leaving_atom": 177}]}, {"point": "the products' complex", "molecules": "SiH₄PO₇⁻ + NH₄⁺ + 3 H₂O", "free_energy_at_25_C_kJ_per_mol": {"ωB97M-V": -67.5, "PBE0-D3(BJ)": -75.8, "r²SCAN-D4": -80.4, "LC-ωPBE-D3(BJ)": -68.7, "CCSD(T)": -64.1, "ωB97M-V in C-PCM": -72.8}, "energy_without_thermal_terms_by_ωB97M-V_kJ_per_mol": -145.9, "centre": "Si2", "centre's_charge": 1.95, "centre's_neighbours": [{"atoms": "Si2–N5", "group": "NH₄, which leaves", "length_ang": 4.902, "bond_order": 0, "charge": -0.62, "hydrogen_bonds_accepted": 0}, {"atoms": "Si2–O1", "group": "OH", "length_ang": 1.63, "bond_order": 0.76, "charge": -0.91, "hydrogen_bonds_accepted": 0}, {"atoms": "Si2–O3", "group": "OH", "length_ang": 1.619, "bond_order": 0.79, "charge": -0.93, "hydrogen_bonds_accepted": 0}, {"atoms": "Si2–O4", "group": "OH", "length_ang": 1.632, "bond_order": 0.76, "charge": -0.92, "hydrogen_bonds_accepted": 1}, {"atoms": "Si2–O10", "group": "O(P)", "length_ang": 1.653, "bond_order": 0.67, "charge": -0.99, "hydrogen_bonds_accepted": 0}]}], "barrier": {"at_25_C_kJ_per_mol": {"ωB97M-V": 26.3, "PBE0-D3(BJ)": 27.2, "r²SCAN-D4": 25.5, "LC-ωPBE-D3(BJ)": 32.2, "CCSD(T)": 28.9, "ωB97M-V in C-PCM": 20.9}, "range_over_the_methods_kJ_per_mol": 11.3, "that_range_as_percent_of_ωB97M-V's_barrier": 43, "by_ωB97M-V_it_runs": "from intermediate 1 to saddle 2", "its_parts_by_ωB97M-V_kJ_per_mol": {"energy_in_a_vacuum": -22.7, "the_continuum": 58.5, "zero_point_energy": -9.0, "thermal_enthalpy": 0.5, "minus_T_times_entropy": -1.0}, "the_same_rise_by_the_structures'_B3LYP-D4_kJ_per_mol": 18.1}, "rates": [{"celsius": 25, "barrier_by_ωB97M-V_kJ_per_mol": 26.3, "log10_of_the_rate_per_second_with_1_mol_per_L_of_etchant": {"ωB97M-V": 8.2, "PBE0-D3(BJ)": 8.0, "r²SCAN-D4": 8.3, "LC-ωPBE-D3(BJ)": 7.2, "CCSD(T)": 7.7, "ωB97M-V in C-PCM": 9.1}}, {"celsius": 80, "barrier_by_ωB97M-V_kJ_per_mol": 26.2, "log10_of_the_rate_per_second_with_1_mol_per_L_of_etchant": {"ωB97M-V": 9.0, "PBE0-D3(BJ)": 8.9, "r²SCAN-D4": 9.1, "LC-ωPBE-D3(BJ)": 8.1, "CCSD(T)": 8.6, "ωB97M-V in C-PCM": 9.8}}, {"celsius": 160, "barrier_by_ωB97M-V_kJ_per_mol": 31.9, "log10_of_the_rate_per_second_with_1_mol_per_L_of_etchant": {"ωB97M-V": 9.1, "PBE0-D3(BJ)": 9.7, "r²SCAN-D4": 9.9, "LC-ωPBE-D3(BJ)": 9.0, "CCSD(T)": 8.4, "ωB97M-V in C-PCM": 9.5}}], "net_reaction": {"about": "That bond's reaction with the neutral reagent, between separate molecules in the continuum with no explicit water, each at 1 mol/L but for water, which is pure. Against eight measured equilibria, ωB97M-V's net reactions are 28 kJ/mol (109%) too favourable for the four in which HF replaces a borate's OH, and 6 (47%) off on average for the rest.", "smiles": "N[Si](O)(O)O + O=P(O)(O)O >> N + O=P(O)(O)O[Si](O)(O)O", "free_energy_at_25_C_kJ_per_mol": {"ωB97M-V": -37.0, "PBE0-D3(BJ)": -35.3, "r²SCAN-D4": -38.9, "LC-ωPBE-D3(BJ)": -35.6, "CCSD(T)": -39.1, "ωB97M-V in C-PCM": -44.4}, "energy_without_thermal_terms_by_ωB97M-V_kJ_per_mol": -47.6}, "starts_in_the_search": 10538, "series": ["Si–NH₂, with NH₂ or OH on the centre, in which what changes is the number of OH groups on the centre", "Si(OH)₃ bound to N, in which what changes is the group that leaves", "M(OH)₃–NH₂, in which what changes is the element M", "Si(OH)₃–NH₂ with each etchant"], "structures_ang": {"the separate cluster": ["N -0.417 1.092 0.897", "Si 0.075 -0.104 -0.197", "O 1.586 -0.743 -0.027", "O -1.065 -1.280 -0.042", "O 0.206 0.508 -1.717", "H -0.840 0.843 1.788", "H 0.068 1.985 0.951", "H 1.810 -1.150 0.822", "H -0.874 -2.156 -0.409", "H -0.549 1.004 -2.066"], "the reactants' complex": ["O -1.292 0.789 -1.707", "Si 0.266 0.935 -2.079", "O 1.072 2.207 -1.510", "O 0.345 0.859 -3.699", "N 1.100 -0.532 -1.399", "O 1.908 1.350 3.284", "P 1.052 1.208 1.938", "O -0.432 1.463 2.465", "O 1.155 -0.188 1.368", "O 1.515 2.323 1.044", "O -0.537 -2.844 -1.357", "O -0.882 -1.932 1.217", "O -2.179 0.370 0.766", "H -1.630 0.662 -0.777", "H 1.256 2.286 -0.518", "H 1.165 1.100 -4.157", "H 0.548 -1.411 -1.543", "H 2.037 -0.680 -1.794", "H 1.721 0.668 3.952", "H -1.143 1.121 1.850", "H 1.216 -0.436 -0.357", "H -0.751 -2.630 -0.417", "H -1.370 -2.721 -1.838", "H -0.999 -2.476 2.011", "H -0.086 -1.359 1.382", "H -3.135 0.439 0.914", "H -1.921 -0.569 0.960"], "saddle 1": ["O -0.289 1.758 -1.902", "Si -1.485 1.597 -0.808", "O -2.176 0.146 -0.693", "O -1.340 2.455 0.549", "N -2.826 2.523 -1.656", "O 2.595 0.215 1.979", "P 1.087 0.452 1.540", "O 0.633 1.753 2.144", "O 0.925 0.349 0.038", "O 0.295 -0.766 2.215", "O 3.488 -2.037 0.894", "O 1.386 -2.089 -0.919", "O -1.049 -2.074 0.297", "H 0.536 1.362 -1.551", "H -1.734 -0.669 -0.333", "H -0.601 2.258 1.204", "H -3.706 2.503 -1.123", "H -2.591 3.515 -1.794", "H 2.978 -0.642 1.614", "H -0.253 -1.295 1.572", "H -3.043 2.141 -2.587", "H 3.430 -2.791 1.501", "H 2.796 -2.202 0.208", "H 1.550 -2.129 -1.873", "H 1.256 -1.125 -0.696", "H -1.589 -2.868 0.435", "H -0.273 -2.339 -0.253"], "intermediate 1": ["O 0.109 1.828 -1.734", "Si -1.016 1.493 -0.547", "O -1.973 0.146 -0.687", "O -1.366 2.630 0.616", "N -2.313 2.414 -1.686", "O 2.147 0.312 2.043", "P 0.591 0.517 1.940", "O 0.180 1.688 2.765", "O 0.241 0.646 0.441", "O -0.083 -0.818 2.455", "O 1.224 -2.363 -1.185", "O 3.085 -1.739 0.755", "O -0.960 -2.213 0.434", "H 1.002 1.519 -1.523", "H -1.646 -0.677 -0.267", "H -0.894 2.518 1.467", "H -3.246 2.426 -1.266", "H -2.053 3.390 -1.856", "H 2.521 -0.487 1.535", "H -0.425 -1.423 1.722", "H -2.406 1.967 -2.603", "H 1.414 -3.166 -1.696", "H 1.126 -1.659 -1.848", "H 3.928 -1.534 0.321", "H 2.464 -1.968 0.022", "H -1.450 -3.041 0.552", "H -0.201 -2.408 -0.169"], "saddle 2": ["O 2.328 -0.085 1.256", "Si 0.896 -0.560 0.620", "O -0.159 -1.320 1.635", "O 0.911 -1.075 -0.923", "N 2.070 -2.905 0.802", "O 0.173 0.961 0.570", "P -1.093 1.807 0.217", "O -2.022 0.883 -0.665", "O -0.725 3.093 -0.427", "O -1.902 2.040 1.530", "O -0.577 0.268 -2.775", "O -2.219 -0.087 2.933", "O 0.295 2.797 -2.967", "H -1.511 -0.637 2.518", "H 0.038 -2.238 1.868", "H 0.405 -0.580 -1.614", "H 1.430 -3.604 0.415", "H 2.878 -2.889 0.175", "H 2.979 -0.779 1.423", "H -1.604 0.610 -1.540", "H 2.402 -3.278 1.696", "H -0.207 1.165 -3.005", "H -0.897 -0.136 -3.596", "H -3.051 -0.544 2.733", "H -2.085 1.208 2.103", "H -0.015 2.995 -2.049", "H 1.260 2.891 -2.934"], "the products' complex": ["O -2.950 -0.701 2.205", "Si -1.701 -0.746 1.158", "O -1.947 -2.094 0.295", "O -0.237 -0.792 1.877", "N 2.599 0.680 -0.714", "O 0.214 2.079 -0.348", "P -0.992 1.397 -0.934", "O -2.019 2.573 -1.298", "O -0.780 0.488 -2.105", "O -1.773 0.614 0.222", "O 0.820 1.612 2.251", "O 1.750 -1.856 0.120", "O -0.256 -2.114 -1.803", "H -2.989 0.004 2.868", "H -1.369 -2.238 -0.499", "H 1.156 -2.085 -0.629", "H 2.915 0.670 -1.689", "H 3.349 1.055 -0.124", "H 1.786 1.601 2.334", "H 0.642 1.902 1.320", "H 1.741 1.276 -0.623", "H 2.358 -0.297 -0.407", "H 1.127 -1.580 0.826", "H 0.203 0.081 2.101", "H -2.820 2.273 -1.759", "H -0.423 -1.162 -2.044", "H -0.406 -2.638 -2.603"]}, "run_times": ["search by a learned potential (OrbMol-v2) plus a model of solvation (27 atoms): 769 s on 32 vCPUs (Intel Xeon).", "convergence of saddles, with the descents to their ends, by B3LYP-D4 in C-PCM water, in PySCF, 2 runs (27 atoms): 706 to 752 s each on 8 vCPUs (AMD EPYC).", "relaxation of the lowest candidates by B3LYP-D4 in C-PCM water, in PySCF, 5 runs (14 to 27 atoms): 54 to 492 s each on 8 vCPUs (AMD EPYC, Intel Xeon).", "vibrations by B3LYP-D4 in C-PCM water, in PySCF, 5 runs (27 atoms): 549 to 704 s each on 32 vCPUs (AMD EPYC).", "search by a learned potential (OrbMol-v2) plus a model of solvation, 3 runs (4 to 10 atoms): 14 to 237 s each on 4 vCPUs (AMD EPYC).", "relaxation of the lowest candidates by B3LYP-D4 in C-PCM water, in PySCF, 4 runs (4 to 17 atoms): 19 to 276 s each on 4 vCPUs (AMD EPYC, Intel Xeon).", "vibrations by B3LYP-D4 in C-PCM water, in PySCF, 3 runs (4 to 10 atoms): 12 to 106 s each on 4 vCPUs (AMD EPYC).", "search by a learned potential (OrbMol-v2) plus a model of solvation, 2 runs (14 to 17 atoms): 189 to 428 s each on 16 vCPUs (AMD EPYC, Intel Xeon).", "vibrations by B3LYP-D4 in C-PCM water, in PySCF, 2 runs (14 to 17 atoms): 196 to 212 s each on 16 vCPUs (AMD EPYC).", "def2-TZVPD single points in PySCF, in four functionals in SMD water, and in ωB97M-V also in C-PCM and a vacuum, 5 runs (27 atoms): 493 to 680 s each on 8 vCPUs (AMD EPYC, Intel Xeon).", "def2-TZVPD single points in PySCF, in four functionals in SMD water, and in ωB97M-V also in C-PCM and a vacuum, 5 runs (4 to 17 atoms): 14 to 249 s each on 4 vCPUs (AMD EPYC)."]}